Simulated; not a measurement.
{"formula": "CdGeAs2", "space_group": "I-42d", "property": "the gap and the moments in a hybrid functional", "method": {"name": "a hybrid functional, starting from the crystal as relaxed in r²SCAN+rVV10", "program": "dft", "settings": {"hybrid": "r2SCANh"}, "run_in": "r²SCANh", "as_run": ["The DFT code calculated the crystal as relaxed in r²SCAN+rVV10, with no atom moved, in r²SCANh, which has 10% exact exchange at every range, with the rest of exchange and correlation from r²SCAN."], "in_general": "Bands and any moments are made self-consistent in the hybrid from the ground state's magnetic order, with atoms held and without spin–orbit coupling. The less a crystal screens, the more exact exchange it needs. In our tests against 125 nonmagnetic solids' measured gaps, HSE06 was mostly nearer where PBE0 gave under 5 eV, which averaged 0.5 too wide. PBE0 was nearer above. Beyond 6.5 eV both fell short. The DFT code gives the levels and the moments, and our own scripts find the band edges among them."}, "notes": ["The DFT code calculated the crystal as relaxed in r²SCAN+rVV10, with no atom moved, in r²SCANh, which has 10% exact exchange at every range, with the rest of exchange and correlation from r²SCAN."], "structure": {"cell": {"a": 5.956, "c": 11.243}, "sites": [["Cd", "4a", 0, 0, 0], ["Ge", "4b", 0, 0, 0.5], ["As", "8d", 0.2784, 0.25, 0.125]], "relaxed_in": "r²SCAN+rVV10", "starting_structure": "a calculated one from the Materials Project"}, "values": {"band_gap_by_r²SCANh_in_eV": 0.6}, "notes_on_the_results": {"notes": ["Band gap (r²SCANh): 0.60 eV, direct, at Γ. r²SCAN+rVV10's own gap is 0.16 eV, and direct."]}, "run_times": {"this_calculation": ["r²SCANh single point (8 atoms, 75 k-points): 33 s on 16 vCPUs (Intel Xeon).", "r²SCANh single point with band energies (8 atoms, 75 k-points, bands at 3 k-points): 66 s on 16 vCPUs (AMD EPYC).", "Together these used 26 vCPU-minutes."]}}